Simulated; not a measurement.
{"formula": "SrCuScTeS2", "space_group": "Cmcm", "property": "lattice thermal conductivity", "of": {"temperature_K": 300}, "method": {"name": "harmonic phonons by finite displacements in r²SCAN", "program": "Our DFT code for the forces and phonopy 4.13 for the interpolation, with our own scripts for the force constants and sums", "known_error": "In our tests of r²SCAN, 11 of 136 crystals with a measured structure had an imaginary mode, and in 7 crystals whose lowest mode was at 20i to 73i cm⁻¹, VASP's lay within 9 cm⁻¹ of it."}, "notes": ["Wavevectors q are in the reciprocal axes of the conventional cell. After ≡ comes the shortest equivalent one.", "The values leave out spin–orbit coupling.", "The remaining notes are on the crystal's structure and ground state.", "r²SCAN puts Cu's and Ag's filled d levels too high, so such a compound's gap is typically 0.6 to 1.1 eV too narrow, and can close."], "values": {"conductivity_W_per_m_K": null}, "structure": {"cell": {"a": 3.921, "b": 13.939, "c": 10.528}, "sites": [["Sr", "4c", 0, 0.2112, 0.25], ["Cu", "4c", 0, 0.5208, 0.25], ["Sc", "4a", 0, 0, 0], ["Te", "4c", 0, 0.9012, 0.25], ["S", "8f", 0, 0.3853, 0.5715]], "relaxed_in": "r²SCAN", "starting_structure": "a calculated one from the Open Quantum Materials Database"}, "ground_state": {"method": "r²SCAN", "program": "our DFT code", "energy_above_hull_meV_per_atom": 94, "magnetic_order": "none"}, "notes_on_the_results": {"notes": ["No conductivity was calculated, since the Boltzmann equation needs every phonon to be real.", "There are imaginary modes at 1 of the 6 wavevectors that were calculated. The lowest calculated mode is 25i cm⁻¹ at the zone-boundary point q = (1, 0, 0) ≡ (0, 1, 0). It has 34% of its kinetic energy on Te, 23% on Sr, 16% on S, 14% on Cu and 13% on Sc, and moves the atoms mostly along c. So the crystal would distort at 0 K, unless zero-point motion prevents it. Heat can make such a structure stable, which harmonic phonons can't show."]}, "run_times": {"this_property": ["Our DFT code, r²SCAN single point (12 atoms, 192 k-points): 48 s on 4 vCPUs (Intel Xeon).", "Our DFT code, r²SCAN single point, 54 runs: from 13 s (12 atoms, 192 k-points) to 2.6 min (24 atoms, 96 k-points) on 16 vCPUs, summing to 51 min.", "Our DFT code, r²SCAN DFPT permittivity and Born charges with their ground state (12 atoms, 144 k-points, further k-points of its own for the field's response): 2.0 min on 16 vCPUs (Intel Xeon).", "phonopy, phonon spectrum and thermal properties from given force constants (12 atoms): 6 s on 4 vCPUs (Intel Xeon).", "phonopy, phonon density of states from given force constants (12 atoms): 2 s on 4 vCPUs (Intel Xeon).", "Together these used 14 vCPU-hours."]}}